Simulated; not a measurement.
{"material": "amorphous Ga₇₂In₁₅Sn₁₃ oxide", "family": "amorphous oxide semiconductors", "design": {"base": "Ga", "second": "In", "second_percent": 15, "third": "Sn", "third_percent": 13, "fourth": null, "fourth_percent": 0}, "nominal_atomic_percent": {"Ga": 28.07, "In": 5.85, "O": 61.01, "Sn": 5.07}, "method": "One cell of this glass, which learned potentials quenched from the melt and DFT then relaxed. One cell's values scatter about the glass's. Springs kept the hot anions from pairing. So fast a quench leaves more disorder than a real glass has, and the composition may really crystallise or unmix. VASP then calculated the cells in r²SCAN+rVV10 at one k-point, without spin. A cell counts as relaxed if no force is over 0.15 eV/Å. A learned potential proposes how the ions follow a strain or a field, and directions in which it slides are pinned. That can leave one cell's modulus a fifth too high. The moduli are Voigt's averages, an upper bound. Neighbours are counted within 1.32 times the cation's usual distance to its three nearest anions, and their means are over the cations. The mean bond length averages each kind of bond's median. The formation energy is from the elements' crystals and molecules, whose runs had their own cutoff and k-meshes, with no correction. The electrons' responses are plain r²SCAN's. The spectrum is of independent electrons on a finer mesh, with the empty bands raised by HSE06's shift. Tauc's line is fitted where α is 30,000 to 200,000 per cm, and no gap is given where it ends well below the cells' lowest transitions. The index is at 633 nm, from ε∞ in a finite field, with that spectrum's dispersion.", "check_against_measurements": {"summary": "Against measurements on dense films and bulk glasses of oxides and oxynitrides, this method's mean error, and its root-mean-square error in a change, were: density 1% low and 5% (45 cases); Young's modulus 18% low and 21% (29 cases); index 1% high and 3% (34 cases); dielectric constant κ 3% low and 37% (76 cases); Tauc gap 13% low and 23% (31 cases, and 1 with no value). Over amorphous materials of all sorts, they were 1% high and 2% for 50 bond lengths, and 1% high and 13% for 53 coordination numbers. No formation energy or thermal conductivity was compared.", "properties": {"density": {"bar": "met", "least_change_taken_as_resolved": "12%"}, "Young's modulus": {"bar": "missed, with an error in a change of 21% (23% among films), against a bar of 11% and 64% for predicting no change", "least_change_taken_as_resolved": "26%"}, "refractive index": {"bar": "missed, with an error in a change of 4.1% among films, against a bar of 3.5% and 19% for predicting no change", "least_change_taken_as_resolved": "7%"}, "dielectric constant κ": {"bar": "missed, with an error in a change of 37% (45% among films), against a bar of 15% and 90% for predicting no change", "least_change_taken_as_resolved": "57%"}, "mean bond length": {"bar": "missed, with an error in a change of 2.7% among films, against a bar of 2% and 22% for predicting no change", "least_change_taken_as_resolved": "4%"}, "mean coordination number": {"bar": "missed, with an error in a change of 13% (15% among films), against a bar of 10% and 69% for predicting no change", "least_change_taken_as_resolved": "17%"}}}, "atoms_in_the_cell": {"Ga": 28, "In": 6, "O": 61, "Sn": 5}, "density_g_per_cm3": 5.558, "youngs_modulus_gpa": 105.326, "mean_coordination": 4.974, "mean_bond_length_angstrom": 1.968, "formation_energy_ev_per_atom": -1.926, "bulk_modulus_gpa": 104.784, "shear_modulus_gpa": 39.523, "failures": [], "structure_from_the_learned_potential": {"cubic_cell_side_angstrom": 10.815, "positions_angstrom": {"Ga": [[2.916, 7.436, 1.059], [0.224, 6.438, 7.43], [1.524, 10.147, 10.714], [9.638, 8.887, 4.024], [3.72, 0.244, 8.228], [2.303, 8.53, 7.976], [4.153, 3.668, 3.427], [10.343, 8.238, 9.311], [1.303, 0.014, 5.699], [4.445, 8.512, 3.224], [6.51, 4.261, 8.653], [1.84, 4.368, 5.602], [7.842, 6.767, 10.09], [9.146, 10.439, 6.164], [10.128, 1.716, 4.152], [7.302, 1.867, 7.307], [10.074, 3.89, 7.451], [1.05, 4.57, 2.176], [3.681, 5.787, 8.892], [6.26, 8.38, 1.078], [5.653, 0.561, 2.281], [6.213, 6.03, 3.751], [0.85, 5.064, 10.231], [5.285, 4.496, 6.079], [0.08, 1.925, 0.596], [1.996, 2.839, 8.497], [4.939, 7.839, 6.504], [5.279, 5.409, 0.754]], "In": [[8.034, 6.917, 6.49], [1.956, 7.701, 4.774], [10.593, 7.429, 1.626], [8.604, 0.177, 1.616], [6.471, 9.648, 8.569], [4.357, 0.173, 5.295]], "O": [[5.604, 6.257, 5.552], [9.757, 5.35, 6.29], [8.696, 1.251, 5.328], [1.477, 6.007, 0.934], [9.271, 1.253, 10.694], [7.14, 8.488, 10.139], [6.659, 2.399, 8.958], [2.339, 4.544, 9.238], [2.502, 3.358, 2.437], [9.079, 3.396, 4.18], [10.159, 1.423, 2.327], [0.861, 4.695, 4.074], [2.419, 10.454, 4.078], [10.622, 9.957, 9.836], [9.616, 7.136, 10.574], [3.962, 8.399, 5.077], [10.054, 5.476, 2.211], [1.613, 0.81, 1.039], [4.844, 4.766, 7.906], [1.088, 1.876, 4.58], [3.58, 2.04, 8.89], [7.678, 5.656, 8.667], [5.999, 3.977, 4.26], [10.554, 5.113, 8.762], [7.994, 6.215, 4.44], [6.805, 6.436, 0.769], [9.667, 7.718, 7.673], [8.473, 8.879, 5.44], [1.532, 8.989, 6.384], [4.773, 9.868, 7.153], [2.547, 9.931, 9.178], [7.199, 1.495, 2.79], [9.349, 9.067, 2.222], [6.938, 3.737, 6.722], [3.718, 7.348, 7.876], [6.109, 7.685, 2.954], [1.159, 7.379, 8.879], [5.177, 0.142, 9.497], [4.384, 8.651, 1.23], [10.493, 10.429, 4.622], [6.546, 7.969, 7.366], [4.632, 1.644, 1.217], [10.762, 7.403, 3.982], [1.043, 3.369, 6.963], [2.782, 0.779, 6.656], [3.97, 6.369, 10.637], [1.637, 6.136, 6.264], [3.606, 4.156, 5.217], [5.162, 10.202, 3.565], [4.152, 1.808, 3.733], [0.412, 3.701, 0.622], [1.433, 8.578, 0.809], [5.567, 4.034, 10.423], [10.672, 0.157, 7.106], [8.081, 0.072, 7.836], [4.865, 5.173, 2.51], [0.716, 1.88, 9.439], [9.083, 2.476, 7.86], [6.739, 10.206, 1.265], [2.901, 7.366, 2.949], [6.127, 1.389, 5.887]], "Sn": [[5.133, 2.031, 10.206], [2.3, 1.336, 2.982], [9.74, 5.325, 4.165], [7.256, 2.462, 4.519], [9.897, 0.831, 8.814]]}}, "structure_relaxed_by_dft": {"cubic_cell_side_angstrom": 10.795, "positions_angstrom": {"Ga": [[2.918, 7.426, 1.049], [0.225, 6.427, 7.405], [1.517, 10.145, 10.694], [9.591, 8.876, 4.013], [3.717, 0.242, 8.217], [2.289, 8.512, 7.957], [4.148, 3.664, 3.398], [10.311, 8.221, 9.297], [1.3, 0.01, 5.696], [4.43, 8.502, 3.221], [6.51, 4.229, 8.63], [1.829, 4.312, 5.58], [7.853, 6.728, 10.08], [9.121, 10.404, 6.172], [10.11, 1.704, 4.161], [7.31, 1.84, 7.266], [10.037, 3.883, 7.423], [1.044, 4.57, 2.16], [3.671, 5.77, 8.861], [6.264, 8.371, 1.081], [5.642, 0.568, 2.293], [6.202, 6.027, 3.735], [0.827, 5.097, 10.202], [5.28, 4.483, 6.056], [0.079, 1.937, 0.591], [1.987, 2.83, 8.493], [4.94, 7.832, 6.499], [5.268, 5.394, 0.745]], "In": [[8.007, 6.89, 6.489], [1.951, 7.648, 4.771], [10.586, 7.434, 1.628], [8.589, 0.187, 1.596], [6.464, 9.622, 8.584], [4.362, 0.183, 5.291]], "O": [[5.599, 6.255, 5.542], [9.738, 5.345, 6.259], [8.675, 1.278, 5.382], [1.487, 6.007, 0.933], [9.229, 1.274, 10.673], [7.191, 8.474, 10.139], [6.638, 2.359, 8.917], [2.321, 4.541, 9.219], [2.491, 3.346, 2.424], [9.073, 3.398, 4.166], [10.151, 1.421, 2.324], [0.86, 4.699, 4.057], [2.413, 10.434, 4.065], [10.578, 9.942, 9.843], [9.634, 7.077, 10.561], [3.945, 8.38, 5.073], [10.026, 5.482, 2.195], [1.625, 0.821, 1.045], [4.84, 4.739, 7.88], [1.1, 1.893, 4.588], [3.584, 2.041, 8.882], [7.68, 5.632, 8.635], [5.998, 3.988, 4.215], [10.515, 5.107, 8.729], [7.975, 6.212, 4.429], [6.802, 6.412, 0.775], [9.65, 7.729, 7.637], [8.412, 8.863, 5.428], [1.507, 8.959, 6.36], [4.794, 9.865, 7.136], [2.518, 9.923, 9.146], [7.205, 1.492, 2.799], [9.313, 9.055, 2.204], [6.959, 3.733, 6.678], [3.716, 7.342, 7.864], [6.111, 7.69, 2.945], [1.153, 7.353, 8.878], [5.155, 0.112, 9.521], [4.377, 8.654, 1.224], [10.45, 10.432, 4.608], [6.536, 7.93, 7.402], [4.628, 1.663, 1.224], [10.724, 7.391, 3.997], [1.023, 3.335, 6.954], [2.78, 0.787, 6.642], [3.971, 6.368, 10.602], [1.654, 6.094, 6.259], [3.604, 4.124, 5.2], [5.187, 10.175, 3.584], [4.154, 1.797, 3.716], [0.394, 3.715, 0.603], [1.429, 8.575, 0.809], [5.572, 4.011, 10.4], [10.66, 0.149, 7.106], [8.073, 0.05, 7.84], [4.811, 5.199, 2.498], [0.728, 1.841, 9.439], [9.06, 2.473, 7.887], [6.722, 10.211, 1.244], [2.883, 7.349, 2.942], [6.101, 1.402, 5.857]], "Sn": [[5.133, 2.01, 10.19], [2.291, 1.336, 2.977], [9.718, 5.329, 4.144], [7.255, 2.483, 4.514], [9.873, 0.826, 8.808]]}}, "run_times": ["melt and quench on the learned potential PET-MAD-S 1.6 (with VASP's single points, to correct its pressure), 6 runs (100 atoms): 3,820 to 6,636 s each on 16 vCPUs (AMD EPYC).", "r²SCAN+rVV10 relaxation in VASP, 6 runs (100 atoms): 1,534 to 4,257 s each on 16 vCPUs (AMD EPYC, Intel Xeon).", "r²SCAN response to a field in VASP, 4 runs (100 atoms): 2,591 to 5,841 s each on 16 vCPUs (AMD EPYC).", "r²SCAN+rVV10 force constants in VASP, 4 runs (100 atoms): 1,439 to 6,434 s each on 16 vCPUs (AMD EPYC, Intel Xeon).", "r²SCAN+rVV10 elastic constants in VASP, with no result: 3,474 s on 16 vCPUs (Intel Xeon).", "HSE06 levels in VASP, 4 runs (100 atoms): 283 to 532 s each on 16 vCPUs (AMD EPYC).", "r²SCAN optical spectrum in VASP, 4 runs (100 atoms): 1,200 to 2,539 s each on 16 vCPUs (AMD EPYC, Intel Xeon).", "r²SCAN+rVV10 elastic constants in VASP, 5 runs (100 atoms): 2,093 to 3,984 s each on 16 vCPUs (AMD EPYC, Intel Xeon)."]}